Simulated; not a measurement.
{"formula": "AgInTe2", "space_group": "I-42d", "property": "point defect", "of": {"defect": "Ni on In's site"}, "method": {"name": "HSE06 supercell at one k-point, with the atoms held where r²SCAN+rVV10 left them after a search in PBEsol, and corrected for its size", "program": "VASP 6.6.1, with our DFT code for the band gap and the permittivities, and pydefect 0.10.1 for the correction", "known_error": "Twelve levels of V to Ni in five semiconductors, none an oxide or halide, lay 0.2 eV too near the valence band on average and up to 0.75."}, "notes": ["Charges from +3 to −3 were calculated, in a supercell of 48 atoms whose images lie 12.1 Å apart. There, at one mean-value k-point, away from Γ, VASP relaxed 31 defect structures with PBEsol, and then, with r²SCAN+rVV10, the best at each charge that the defect held. A relaxation stops, often at its first step in the second functional, once it is predicted to gain under 4 meV more in the first or 8 meV in the second, and that gain is counted. One that runs out of steps may have up to 50 meV left. The size correction (after Kumagai and Oba) uses a static permittivity of 11.9 to 12.6 by axis.", "Where Ni has a partly filled d or f shell, its levels are less sure, since its structures and spins are r²SCAN's, and a hybrid too can misplace such a shell.", "Only the nearest neighbours are listed, so longer bonds may be left out.", "The remaining notes are on the crystal's structure and ground state.", "r²SCAN+rVV10 puts Cu's and Ag's filled d levels too high, so such a compound's gap is typically 0.6 to 1.1 eV too narrow, and can close.", "With spin–orbit coupling a gap in r²SCAN+rVV10 is usually too narrow, so it needn't be nearer the real one than the gap without."], "caution": "Some of these results are doubtful; see the notes after them.", "structure": {"cell": {"a": 6.476, "c": 12.758}, "sites": [["Ag", "4a", 0, 0, 0], ["In", "4b", 0, 0, 0.5], ["Te", "8d", 0.2457, 0.25, 0.125]], "relaxed_in": "r²SCAN+rVV10", "starting_structure": "a measured one from the Crystallography Open Database"}, "values": {"host_band_gap_eV": 0.99, "stable_charges": [0, -1], "transition_levels": [{"charges": "0/-1", "above_valence_band_eV": null, "below_conduction_band_eV": null}]}, "ground_state": {"method": "r²SCAN+rVV10", "program": "our DFT code", "energy_above_hull_meV_per_atom": 0, "magnetic_order": "none"}, "notes_on_the_results": {"notes": ["VASP then ran HSE06 on four of the defect's structures and on the perfect cell, with the atoms held. Those are the states that were stable in r²SCAN or might become so, and the hybrid hasn't tested any other charge. The valence-band top is the perfect cell's highest level, moved by r²SCAN's step from its k-point to the true top, and the gap of 1.0 eV is HSE06's by our DFT code. These values leave out spin–orbit coupling, which narrows the ground state's gap by 0.19 eV.", "A carrier is widely spread in the hybrid. In so small a cell its exchange with itself and the size correction then make its level too deep, so that isn't settled. In our tests such acceptors came out 0.15 to 0.35 eV deeper than measured.", "As the Fermi level rises through the gap, the defect's charge goes from 0 to −1. (0/−1) isn't settled, and came out 0.05 eV above the valence-band top and 0.94 eV below the conduction-band bottom. No positive state was found to be stable in the gap.", "Counting from the valence-band top, the study from r²SCAN+rVV10's energies, in the same gap, has (0/−1) at 0.38 eV.", "At a charge of −1, with two unpaired electrons and 80% of the atoms' spin on one Ni, it has 4 Te at 2.54 Å, where In had 4 Te at 2.81 Å. At a charge of 0, with three unpaired electrons and 58% of the atoms' spin on one Ni, it has 4 Te at 2.53 Å, where In had 4 Te at 2.81 Å.", "In HSE06 some of the charge is in a band at a charge of +1, so that state is left out.", "At a charge of 0 a carrier has a wide orbital, which in so small a cell gains up to 0.08 eV too much by exchange with itself, so it may be bound that much less."]}, "run_times": {"this_property": ["Our DFT code, r²SCAN single point, 2 runs (8 atoms): 7 s (32 k-points) and 9 s (147 k-points) on 4 vCPUs (Intel Xeon 6975P-C).", "Our DFT code, r²SCAN single point with band energies, 3 runs (8 atoms): from 8 s (5×5×5 k-mesh, bands at 3 k-points) to 17 s (5×5×5 k-mesh, bands at 61 k-points) on 4 vCPUs, summing to 37 s.", "Our DFT code, HSE06 single point, 2 runs (8 atoms, 75 k-points): 43 to 45 s each on 16 vCPUs (AMD EPYC).", "Our DFT code, r²SCAN DFPT Γ-point phonons, permittivity and Born charges with their ground state (8 atoms, 147 k-points, 147-point k-mesh for the density and further k-points of its own for the field's response): 68 s on 16 vCPUs (AMD EPYC).", "pydefect, finite-size charge corrections, 36 runs: 2 to 4 s each on 4 vCPUs, summing to 84 s.", "Its runs, timed or not, include those on the perfect crystal, and the semilocal search for the defect's structures."]}}